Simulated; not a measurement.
{"formula": "Rb3InH6", "space_group": "Cmc2_1", "property": "band gap", "method": {"name": "HSE06, without phonons or spin–orbit coupling, but for the values that name the coupling", "program": "dft", "known_error": "In our tests on 150 semiconductors to which it gave 1 to 4 eV, HSE06 missed the measured gap by 0.3 eV on average, and was up to about 1 eV too narrow in ionic ones."}, "notes": ["Coordinates of k are in the reciprocal axes of the conventional cell."], "caution": "The crystal's structure or ground state is in some doubt; see the notes after the results.", "values": {"band_gap_eV": 3.78, "gap_type": "indirect", "valence_top_at": "zone-boundary point k = (0.5, 0.5, 0)", "conduction_bottom_at": "Γ", "least_direct_gap_eV": 3.85, "least_direct_gap_at": "Γ", "band_gap_with_spin_orbit_eV": 3.78}, "structure": {"cell": {"a": 13.114, "b": 9.361, "c": 7.602}, "sites": [["Rb", "4a", 0, 0.0404, 0], ["Rb", "8b", 0.2227, 0.3493, 0.1123], ["In", "4a", 0, 0.3579, 0.6785], ["H", "4a", 0, 0.2688, 0.4754], ["H", "4a", 0, 0.4557, 0.1519], ["H", "8b", 0.1076, 0.2993, 0.8005], ["H", "8b", 0.1649, 0.0702, 0.2702]], "relaxed_in": "r²SCAN", "starting_structure": "a calculated one from the Alexandria database"}, "ground_state": {"method": "r²SCAN", "program": "dft", "energy_above_hull_meV_per_atom": 61, "band_gap_eV": 3.18, "magnetic_order": "none"}, "notes_on_the_results": {"notes": ["Spin–orbit coupling doesn't change the gap in r²SCAN on this structure, and so is taken not to change HSE06's.", "The remaining notes are on the crystal's structure and ground state.", "Started from a learned potential's guess instead, DFT relaxes the crystal into another form, with space group Cmc2_1 and 21.07 Å³ per atom, which is 24 meV per atom lower, and which the energy above the hull doesn't count."]}, "run_times": {"this_property": ["HSE06 single point with band energies (20 atoms, 3×3×3 k-mesh, bands at 6 k-points): 25 s on 16 vCPUs (Intel Xeon).", "r²SCAN+SOC single point with band energies (20 atoms, 3×3×3 k-mesh, with a search for the band edges over many further k-points): 54 s on 16 vCPUs (Intel Xeon).", "Together these used 21 vCPU-minutes.", "Of these, the runs added for a study of the band edges with spin–orbit coupling (methods run: r²SCAN+SOC) used 14 vCPU-minutes.", "A calculation may also rest on runs that weren't added for it."]}}